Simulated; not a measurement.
{"formula": "NbVRu2Sb2", "space_group": "Pm", "property": "Bader charges", "method": {"name": "r²SCAN, with Bader's analysis of the density", "program": "our DFT code", "known_error": "In our tests on over 100 crystals, our DFT code's and VASP's mean charges of an element differed by 0.01 e in the median, and by about 0.3 e at most, in perchlorates, where our DFT code's match a calculation with all the electrons."}, "notes": ["Sites are numbered by element in the order of the structure's list, and are given only where an element's atoms differ by 0.05 e or more.", "A Bader charge is not an oxidation state: in a salt it's usually smaller, and in an alloy it also counts how the atoms share the space.", "Our own script averages the atoms' charges, and gives any maximum of the density on a bond between two like atoms of a non-metal or metalloid to those atoms.", "The values leave out spin–orbit coupling."], "caution": "The crystal's structure or ground state is in some doubt; see the notes after the results.", "structure": {"cell": {"a": 8.605, "b": 4.309, "c": 12.909, "beta": 109.46}, "sites": [["Nb", "1a", 0, 0, 0], ["Nb", "1a", 0.2472, 0, 0.4987], ["Nb", "1a", 0.498, 0, -0.0001], ["Nb", "1b", 0.624, 0.5, 0.7487], ["V", "1a", 0.7482, 0, 0.4963], ["V", "1b", 0.1211, 0.5, 0.7461], ["V", "1b", 0.3749, 0.5, 0.25], ["V", "1b", 0.8728, 0.5, 0.25], ["Ru", "1a", 0.1832, 0, 0.8709], ["Ru", "1a", 0.4394, 0, 0.3735], ["Ru", "1a", 0.6874, 0, 0.8746], ["Ru", "1a", 0.931, 0, 0.372], ["Ru", "1b", 0.0648, 0.5, 0.1284], ["Ru", "1b", 0.3064, 0.5, 0.6243], ["Ru", "1b", 0.5612, 0.5, 0.1275], ["Ru", "1b", 0.8129, 0.5, 0.6205], ["Sb", "1a", 0.1252, 0, 0.2512], ["Sb", "1a", 0.3714, 0, 0.749], ["Sb", "1a", 0.6229, 0, 0.2496], ["Sb", "1a", 0.8736, 0, 0.7447], ["Sb", "1b", 0.2477, 0.5, 0.9984], ["Sb", "1b", 0.4999, 0.5, 0.4976], ["Sb", "1b", 0.751, 0.5, 0.003], ["Sb", "1b", 0.9944, 0.5, 0.4955]], "relaxed_in": "r²SCAN", "starting_structure": "a calculated one from the Open Quantum Materials Database"}, "values": {"mean_charges_e": {"Nb": 1.25, "V": 1.12, "Ru": -1.1, "Sb": -0.09}, "charges_of_unlike_sites_e": {"Sb1": -0.07, "Sb2": -0.1, "Sb3": -0.04, "Sb4": -0.09, "Sb5": -0.12, "Sb6": -0.1, "Sb7": -0.13, "Sb8": -0.06}, "mean_basin_volumes_Å3": {"Nb": 15.1, "V": 11.8, "Ru": 20.2, "Sb": 22.7}}, "ground_state": {"method": "r²SCAN", "program": "our DFT code", "energy_above_hull_meV_per_atom": 16, "magnetic_order": "none"}, "notes_on_the_results": {"notes": ["The remaining notes are on the crystal's structure and ground state.", "In r²SCAN, a gap as narrow as this crystal's is often half the real one, or less."]}, "run_times": {"this_property": ["Our DFT code, r²SCAN single point with Bader charges (24 atoms, 100 k-points): 79 s on 16 vCPUs (AMD EPYC)."]}}